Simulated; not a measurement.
{"formula": "KZn2NpCl8", "space_group": "R-3", "property": "magnetic ground state among collinear orders", "method": {"name": "r²SCAN+U (U = 1 eV on Np)", "program": "dft", "known_error": "Our tests don't give its error for the magnetic order of a compound of Np or Pu, and it can choose the wrong order, or give one to a crystal that really has none."}, "notes": ["The moments are spins alone, and a site's is that within a sphere whose radius is about 0.4 of its atom's shortest bond.", "The values with spin–orbit coupling rest on a further run, with no atom moved and the spins started along c. All the others leave it out. A small change in an actinide's spin doesn't show that the coupling matters little.", "The moments on neptunium are the spins alone, without the orbital moment, which opposes the spin and is usually as large or larger. The real moments on neptunium, and their order, may be quite different, or they may vanish."], "caution": "Some of these results are doubtful; see the notes after them.", "structure": {"cell": {"a": 6.408, "c": 28.347}, "sites": [["K", "3a", 0, 0, 0], ["Zn", "6c", 0, 0, 0.2557], ["Np", "3b", 0, 0, 0.5], ["Cl", "6c", 0, 0, 0.3326], ["Cl", "18f", 0.0087, 0.3262, 0.8919]], "relaxed_in": "r²SCAN+U (U = 1 eV on Np)", "starting_structure": "a calculated one from the Alexandria database"}, "values": {"magnetic_order": "ferromagnetic", "kind_of_order_is_decided_in_this_method": false, "net_moment_μB_per_formula_unit": 4.0, "magnetisation_T": 0.14, "site_moments_μB": {"Np": 3.72}, "with_spin_orbit": {"sizes_of_spin_moments_μB": {"Np": 3.59}, "net_spin_moment_μB_per_formula_unit": 3.88}, "without_it_on_the_same_k_points": {"sizes_of_spin_moments_μB": {"Np": 3.72}, "net_spin_moment_μB_per_formula_unit": 4.0}, "list_of_orders": [{"order": "spins opposed in none of the Np–Np pairs at 6.41 Å and all at 10.15 Å", "energy_meV_per_magnetic_atom": -0.1}, {"order": "spins opposed in 2/3 of the Np–Np pairs at 6.41 Å and 1/3 at 10.15 Å", "energy_meV_per_magnetic_atom": -0.1}, {"order": "spins opposed in 2/3 of the Np–Np pairs at 6.41 Å and 2/3 at 10.15 Å", "energy_meV_per_magnetic_atom": 0.0}, {"order": "parallel spins", "energy_meV_per_magnetic_atom": 0}]}, "ground_state": {"method": "r²SCAN+U", "program": "dft", "energy_above_hull_meV_per_atom": 60}, "notes_on_the_results": {"notes": ["By their coarse meshes of k-points, the list's energies can be several meV off.", "The lowest orders that were compared lie within 1 meV per magnetic atom of each other, so in this method the crystal would order only below about 10 K, if at all, unless other pairs of spins couple more strongly.", "The magnetic order is undecided, since the lowest states are too close to rank with confidence. One of them has opposed spins and no net moment, and the values are for another.", "This is the lowest state found from four collinear starts. The list's distances and energies, per Np, are from rougher runs with fewer k-points, on the structure relaxed from parallel spins. With the full k-points, and relaxed only where that promised a gain, the best other state lies within 0.1 meV per Np of it.", "The electrons with a U may settle in several states, and this is the lowest that a search found in this cell."]}}